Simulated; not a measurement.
{"formula": "TiO2", "space_group": "P4_2/mnm", "property": "a first look at the mean thermal expansion and, from orthorhombic up, each axis's", "method": {"name": "quasi-harmonic phonons in a learned potential, starting from the crystal as relaxed in r²SCAN", "program": "the learned potential PET-OMat", "settings": {"potential": "PET-OMat"}, "in_general": "The potential, not DFT, relaxes the crystal, whose phonons are calculated with it pulled and pushed. Grüneisen's relation gives the expansion, at the volume of 0 K. A potential's phonons can change erratically with strain. Which axis expands most is often wrong. The potential gives the forces and stresses. Our own scripts relax the crystal and take its compliance and force constants by finite differences, phonopy interpolates those, and the scripts sum over the modes."}, "caution": "Some of these results are doubtful; see the notes after them.", "values": {"mean_linear_thermal_expansion_at_300_K_by_a_learned_potential_in_10⁻⁶/K": null, "mean_linear_thermal_expansion_from_300_to_1000_K_by_a_learned_potential_in_10⁻⁶/K": null, "mean_Grüneisen_parameter_at_300_K_by_a_learned_potential": null, "thermal_pressure_coefficient_at_300_K_by_a_learned_potential_in_MPa/K": null, "Reuss_bulk_modulus_at_300_K_by_a_learned_potential_in_GPa": null, "heat_capacity_at_constant_pressure_at_300_K_by_a_learned_potential_in_J/(K·mol_of_atoms)": null, "thermal_expansion_along_a_at_300_K_by_a_learned_potential_in_10⁻⁶/K": null, "thermal_expansion_along_b_at_300_K_by_a_learned_potential_in_10⁻⁶/K": null, "thermal_expansion_along_c_at_300_K_by_a_learned_potential_in_10⁻⁶/K": null}, "structure": {"cell": {"a": 4.597, "c": 2.953}, "sites": [["Ti", "2a", 0, 0, 0], ["O", "4f", 0.3046, 0.3046, 0]], "relaxed_in": "r²SCAN", "starting_structure": "a measured one from the Crystallography Open Database"}, "notes_on_the_results": {"notes": ["Thermal expansion, quasi-harmonic to first order, in the learned potential PET-OMat, which learned PBE: not settled, since on a structure that the potential relaxed and DFT didn't, the crystal's phonons, averaged over its pulls and pushes, have an imaginary mode of 110i cm⁻¹ at q = (0.04, 0.04, 0.38), which has 100% of its kinetic energy on Ti. It may be unstable, or turn so under a slight strain, but a potential can also invent such a mode. Here q is in the reciprocal axes of the conventional cell."]}, "run_times": {"this_calculation": ["The learned potential PET-OMat, relaxation (6 atoms): 10 s on 4 vCPUs (AMD EPYC).", "The learned potential PET-OMat, relaxation, and quasi-harmonic phonons in supercells (6-atom unit cell): 69 s on 4 vCPUs (AMD EPYC).", "Together these used 5.3 vCPU-minutes."]}}